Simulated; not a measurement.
{"formula": "MgCoRh2N", "space_group": "P4/mmm", "property": "relaxed structure and formation energy", "method": {"name": "r²SCAN", "program": "dft", "known_error": "On magnetic metals in our tests, it missed measured formation enthalpies by 0.08 eV per atom and volumes by 2% on average. Its competing phases and elements may have used any of our builds. Put on one zero, their energies agreed within 0.13 meV per atom in nine of ten, but about one magnetic run in fifty ended in another state."}, "notes": ["A learned potential took the relaxation's first steps, and DFT finished it. No distortion of lower symmetry was looked for, except any that an order of spins or orbitals brings, so the crystal may be unstable against one.", "The hull is built from a list of measured and predicted phases of these elements, in the same method. Most of those were relaxed by a learned potential and then loosely by DFT, which in a few left the potential's cell as it was.", "In our tests the cohesive energies of 22 transition metals missed by 0.4 eV per atom on average, and a compound carries its elements' errors in proportion.", "The states at the Fermi level are averaged over about 0.1 eV.", "Our list of phases has no other structure of this formula, so none was compared.", "r²SCAN can give a metal moments that are too large, or that the real one lacks, and can choose the wrong order."], "caution": "Some of these results are doubtful; see the notes after them.", "structure": {"cell": {"a": 4.089, "c": 3.721}, "sites": [["Mg", "1a", 0, 0, 0], ["Co", "1c", 0.5, 0.5, 0], ["Rh", "2e", 0, 0.5, 0.5], ["N", "1d", 0.5, 0.5, 0.5]], "relaxed_in": "r²SCAN", "before_relaxation": {"source": "a calculated one from the Alexandria database", "space_group": "P4/mmm", "cell": {"a": 4.14, "c": 3.687}, "sites": [["Mg", "1a", 0, 0, 0], ["Co", "1c", 0.5, 0.5, 0], ["Rh", "2e", 0, 0.5, 0.5], ["N", "1d", 0.5, 0.5, 0.5]]}}, "values": {"formation_energy_eV_per_atom": -0.175, "energy_above_hull_meV_per_atom": 144, "cohesive_energy_eV_per_atom": 4.6, "band_gap_eV": 0.0, "states_at_fermi_level_per_eV_per_atom": 0.55, "unenhanced_sommerfeld_coefficient_mJ_per_K2_per_mol_of_atoms": 1.3, "density_g_per_cm3": 8.09, "volume_Å3_per_atom": 12.44, "magnetic_order": "antiferromagnetic", "kind_of_order_is_decided_in_this_method": false, "net_moment_μB_per_formula_unit": 0.0, "dimensions_of_bonding": 3, "is_polar": false, "nearest_neighbours_Å": {"Co–N": 1.86, "Rh–N": 2.04, "Mg–Rh": 2.76}, "neighbours": {"Mg": "8 Rh at 2.76 Å and 4 Co at 2.89 Å [cuboctahedron]", "Co": "2 N at 1.86 Å (180° apart), 8 Rh at 2.76 Å and 4 Mg at 2.89 Å", "Rh": "2 N at 2.04 Å (180° apart), 4 Mg at 2.76 Å, 4 Co at 2.76 Å and 4 Rh at 2.89 Å", "N": "2 Co at 1.86 Å and 4 Rh at 2.04 Å [NCo₂Rh₄ octahedron]"}, "shortest_distances_of_other_pairs_Å": {"Mg–Mg": 3.72, "Co–Co": 3.72}, "lowest_mixture_of_other_formulas": [{"formula": "Co7Rh6", "space_group": "R-3m", "share_of_atoms": 0.371, "formation_energy_eV_per_atom": -0.029, "structure_is_from": "our own calculations"}, {"formula": "Mg3N2", "space_group": "Ia-3", "share_of_atoms": 0.333, "formation_energy_eV_per_atom": -0.922, "structure_is_from": "the Materials Project"}, {"formula": "Rh", "share_of_atoms": 0.229}, {"formula": "N2", "space_group": "Pa-3", "share_of_atoms": 0.067, "formation_energy_eV_per_atom": -0.016, "structure_is_from": "the Materials Project"}], "energy_above_that_mixture_meV_per_atom": 144}, "notes_on_the_results": {"notes": ["The formation energy is relative to hcp Mg, ferromagnetic fcc Co (lower in r²SCAN than its usual form), fcc Rh and N₂ molecules.", "The magnetic order is undecided, since the lowest states are too close to rank with confidence.", "In its magnetic order, a distortion strains the crystal by up to 0.3%, which is averaged out in the structure that is given."]}, "run_times": {"relaxation_and_ground_state": ["The learned potential PET-OMat, first guess at the structure, which DFT may not use (5 atoms): 12 s on 4 vCPUs (AMD EPYC).", "r²SCAN single point, 16 runs: from 6 s (5 atoms, 490 k-points, light settings) to 30 s (20 atoms, 144 k-points, spin-polarised, light settings) on 4 vCPUs (AMD EPYC), summing to 4.2 min.", "r²SCAN single point, 2 runs (spin-polarised): 18 s (10 atoms, 800 k-points) and 26 s (20 atoms, 400 k-points) on 16 vCPUs (AMD EPYC).", "r²SCAN relaxation (5 atoms, 600 k-points, spin-polarised, 6 steps): 42 s on 4 vCPUs (AMD EPYC).", "r²SCAN relaxation, 4 runs (spin-polarised): from 11 s (5 atoms, 1,600 k-points, 5 steps) to 28 s (20 atoms, 243 k-points, 5 steps) on 16 vCPUs (AMD EPYC), summing to 79 s.", "r²SCAN single point with band energies (10 atoms, 800 k-points, bands at 318 k-points, spin-polarised): 28 s on 16 vCPUs (AMD EPYC).", "Together these used 61 vCPU-minutes."]}}